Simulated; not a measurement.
{"formula": "V12GaSn3", "space_group": "Pmmm", "property": "Bader charges", "method": {"name": "r²SCAN, with Bader's analysis of the density", "program": "our DFT code", "known_error": "In our tests on over 100 crystals, our DFT code's and VASP's mean charges of an element differed by 0.01 e in the median, and by about 0.3 e at most, in perchlorates, where our DFT code's match a calculation with all the electrons."}, "notes": ["A Bader charge is not an oxidation state: in a salt it's usually smaller, and in an alloy it also counts how the atoms share the space.", "Our own script averages the atoms' charges, and gives any maximum of the density on a bond between two like atoms of a non-metal or metalloid to those atoms.", "Electrons between the atoms, as in an electride, count as an atom's unless the density has a maximum there.", "The values leave out spin–orbit coupling.", "The remaining notes are on the crystal's structure and ground state.", "r²SCAN can give a metal moments that are too large, or that the real one lacks, and can choose the wrong order."], "caution": "The crystal's structure or ground state is in some doubt; see the notes after the results.", "structure": {"cell": {"a": 4.96, "b": 4.957, "c": 9.965}, "sites": [["V", "2i", 0.2591, 0, 0], ["V", "2j", 0.2482, 0, 0.5], ["V", "2r", 0, 0.5, 0.1207], ["V", "2r", 0, 0.5, 0.3739], ["V", "4v", 0.5, 0.2537, 0.242], ["Ga", "1f", 0.5, 0.5, 0], ["Sn", "1h", 0.5, 0.5, 0.5], ["Sn", "2q", 0, 0, 0.2489]], "relaxed_in": "r²SCAN", "starting_structure": "a calculated one from the Alexandria database"}, "values": {"mean_charges_e": {"V": 0.41, "Ga": -1.13, "Sn": -1.27}, "mean_basin_volumes_Å3": {"V": 13.1, "Ga": 18.6, "Sn": 22.9}}, "ground_state": {"method": "r²SCAN", "program": "our DFT code", "energy_above_hull_meV_per_atom": 20, "magnetic_order": "antiferromagnetic"}, "notes_on_the_results": {"notes": ["The remaining notes are on the crystal's structure and ground state.", "In its magnetic order, a distortion shifts atoms by up to 0.06 Å, which is averaged out in the structure that is given."]}, "run_times": {"this_property": ["Our DFT code, r²SCAN single point with Bader charges (16 atoms, 360 k-points, spin-polarised): 5.5 min on 16 vCPUs (AMD EPYC)."]}}